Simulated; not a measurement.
{"formula": "Ca2(SO4)2·H2O", "space_group": "P3_1", "property": "spin–orbit splittings at the band edges", "method": {"name": "r²SCAN with spin–orbit coupling", "program": "dft", "known_error": "In our tests on 11 semiconductors with no atom heavier than tellurium, r²SCAN's split-off energies were typically 5% under the measured ones (in Carrier and Wei, arXiv:cond-mat/0403409), while its gaps are usually too narrow, and its spin splittings have had only one test against measurement (Sakano et al., arXiv:1205.3005)."}, "notes": ["The bands, and so the gap, were made self-consistent with spin–orbit coupling, with no atom moved.", "Coordinates of k are in the reciprocal axes of the conventional cell.", "The remaining notes are on the crystal's structure and ground state.", "The gap in r²SCAN is typically 20 to 30% too narrow, by our tests."], "caution": "The crystal's structure or ground state is in some doubt; see the notes after the results.", "values": {"r²SCAN_gap_without_the_coupling_eV": 6.45, "r²SCAN_gap_with_the_coupling_eV": 6.45, "valence_top_at": "near k = (0.67, −0.33, 0.17)", "conduction_bottom_at": "Γ", "valence_spin_splitting_meV": 0, "conduction_spin_splitting_meV": 0, "conduction_spin_splitting_coefficient_α_eV_Å": "under 0.05"}, "structure": {"cell": {"a": 6.941, "c": 12.917}, "sites": [["Ca", "3a", 0.0223, 0.5158, 0], ["Ca", "3a", 0.0097, 0.434, 0.5175], ["H", "3a", 0.0599, 0.9915, 0.8584], ["H", "3a", -0.0545, 0.8312, 0.2227], ["S", "3a", 0.0117, 0.4687, 0.76], ["S", "3a", 0.4817, 0.034, 0.9235], ["O", "3a", 0.0288, 0.098, 0.534], ["O", "3a", 0.0957, 0.4082, 0.3373], ["O", "3a", 0.1481, 0.642, 0.683], ["O", "3a", 0.1223, 0.6066, 0.179], ["O", "3a", 0.1508, 0.418, 0.8288], ["O", "3a", 0.4205, 0.1819, 0.8688], ["O", "3a", 0.4179, 0.1461, 0.3664], ["O", "3a", 0.4558, 0.2987, 0.6407], ["O", "3a", 0.4532, 0.3462, 0.1615]], "relaxed_in": "r²SCAN", "starting_structure": "a calculated one from the Materials Project"}, "ground_state": {"method": "r²SCAN", "program": "dft", "energy_above_hull_meV_per_atom": 25, "magnetic_order": "none"}, "notes_on_the_results": {"notes": ["Without the coupling, neither edge is a threefold level that lies clear of the other bands, so no split-off energy is given.", "Spins at the valence edge: the band's two branches lie within 1 meV of each other. The edge is a valley away from the k-points at which time reversal makes them meet, so it has no linear coefficient.", "Spins at the conduction edge: the band's two branches lie within 1 meV of each other. Near Γ they have no splitting that is linear in k, or one with a coefficient under 0.05 eV Å.", "The remaining notes are on the crystal's structure and ground state.", "Started from a learned potential's guess instead, DFT relaxes the crystal into another form, with space group P3_1 and 11.64 Å³ per atom, which is 9 meV per atom lower.", "Another structure of this formula, a measured one (COD 9012209) in space group C2, lies 16 meV per atom below the crystal."]}, "run_times": {"this_property": ["r²SCAN+SOC single point with band energies (45 atoms, 32 k-points, with a search for the band edges over many further k-points): 2.3 min on 16 vCPUs (AMD EPYC)."]}}